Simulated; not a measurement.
{"series": "surface segregation, as the crystal changes (dopant: As; face: (001)-2×1; cover: Cl)", "what_changes": "the crystal", "about": "These values are gathered from the members' own records, and the series may have further members that aren't given here. A pair of members is compared in the methods that have both. The methods disagree on it if two put it in opposite orders, each by more than any stated margin, and it's otherwise too close to tell if one is within that margin. Signs are counted likewise. A percentage is null where the mean size is within the margin. Agreement between methods doesn't show that they're right.", "quantities": [{"quantity": "the segregation energy from a deep layer to the lowest site in the outermost layer of the atoms that it replaces, with any cover left in place, in eV", "methods_and_checks": ["Plane-wave PAW DFT on slabs in the DFT code, with no zero-point terms. The structures were relaxed with r²SCAN+rVV10, and any other method is a single point on those. This sort of step missed our check against measurements. Against 6 measured segregation enthalpies on Si(001) and Ge(001), r²SCAN+rVV10 was off by 0.29 eV on average (53% of their mean size), and too low in 4. On the same structures the error was 0.30 eV (53%) in HSE06-D3(BJ), 0.26 eV (47%) in rev-vdW-DF2, 0.28 eV (51%) in RPBE. Of 9 differences over 0.3 eV between those cases, r²SCAN+rVV10 had the right sign in 8, and was off by 0.39 eV (72%) on average. The references are all one laboratory's, from growth that may not have reached equilibrium, and no compound was checked. RPBE has no dispersion term, so can put a state that dispersion binds, as it does a large adsorbed molecule, far too high. The methods' agreement is therefore also counted without it. "], "members": [{"member": "Ge, in a cell of four dimers", "note": "The program warned of one of its states in HSE06-D3(BJ).", "r²SCAN+rVV10": 0.35, "HSE06-D3(BJ)": 0.39, "rev-vdW-DF2": 0.26, "RPBE": 0.25}, {"member": "Si", "note": "The program warned of one of its states in HSE06-D3(BJ).", "r²SCAN+rVV10": 0.81, "HSE06-D3(BJ)": 0.8, "rev-vdW-DF2": 0.71, "RPBE": 0.66}], "agreement": {"margin": 0.03, "all methods but RPBE": {"on_each_member's_sign": {"agree": 2, "disagree": 0}, "on_each_pair's_order": {"agree": 1, "disagree": 0}}, "all methods": {"on_each_member's_sign": {"agree": 2, "disagree": 0}, "on_each_pair's_order": {"agree": 1, "disagree": 0}}, "HSE06-D3(BJ) against r²SCAN+rVV10": {"on_each_member's_sign": {"agree": 2, "disagree": 0}, "on_each_pair's_order": {"agree": 1, "disagree": 0}, "mean_difference": 0.015, "mean_absolute_difference_as_percent_of_the_mean_size": 4.3, "mean_absolute_difference_in_changes_between_members_as_percent_of_their_mean_size": 10.9}, "rev-vdW-DF2 against r²SCAN+rVV10": {"on_each_member's_sign": {"agree": 2, "disagree": 0}, "on_each_pair's_order": {"agree": 1, "disagree": 0}, "mean_difference": -0.095, "mean_absolute_difference_as_percent_of_the_mean_size": 16.4, "mean_absolute_difference_in_changes_between_members_as_percent_of_their_mean_size": 2.2}, "RPBE against r²SCAN+rVV10": {"on_each_member's_sign": {"agree": 2, "disagree": 0}, "on_each_pair's_order": {"agree": 1, "disagree": 0}, "mean_difference": -0.125, "mean_absolute_difference_as_percent_of_the_mean_size": 21.6, "mean_absolute_difference_in_changes_between_members_as_percent_of_their_mean_size": 10.9}}}, {"quantity": "the segregation energy from a deep layer to the lowest site in the second outermost layer of the atoms that it replaces, with any cover left in place, in eV", "methods_and_checks": ["Plane-wave PAW DFT on slabs in the DFT code, with no zero-point terms. The structures were relaxed with r²SCAN+rVV10, and any other method is a single point on those. This sort of step missed our check against measurements. Against 6 measured segregation enthalpies on Si(001) and Ge(001), r²SCAN+rVV10 was off by 0.29 eV on average (53% of their mean size), and too low in 4. On the same structures the error was 0.30 eV (53%) in HSE06-D3(BJ), 0.26 eV (47%) in rev-vdW-DF2, 0.28 eV (51%) in RPBE. Of 9 differences over 0.3 eV between those cases, r²SCAN+rVV10 had the right sign in 8, and was off by 0.39 eV (72%) on average. The references are all one laboratory's, from growth that may not have reached equilibrium, and no compound was checked. RPBE has no dispersion term, so can put a state that dispersion binds, as it does a large adsorbed molecule, far too high. The methods' agreement is therefore also counted without it. "], "members": [{"member": "Ge, in a cell of four dimers", "note": "The program warned of one of its states in HSE06-D3(BJ).", "r²SCAN+rVV10": -0.22, "HSE06-D3(BJ)": -0.19, "rev-vdW-DF2": -0.27, "RPBE": -0.27}, {"member": "Si", "note": "The program warned of one of its states in HSE06-D3(BJ).", "r²SCAN+rVV10": -0.08, "HSE06-D3(BJ)": -0.1, "rev-vdW-DF2": -0.06, "RPBE": -0.03}], "agreement": {"margin": 0.03, "all methods but RPBE": {"on_each_member's_sign": {"agree": 2, "disagree": 0}, "on_each_pair's_order": {"agree": 1, "disagree": 0}}, "all methods": {"on_each_member's_sign": {"agree": 1, "disagree": 0, "too_close_to_tell": 1}, "on_each_pair's_order": {"agree": 1, "disagree": 0}}, "HSE06-D3(BJ) against r²SCAN+rVV10": {"on_each_member's_sign": {"agree": 2, "disagree": 0}, "on_each_pair's_order": {"agree": 1, "disagree": 0}, "mean_difference": 0.005, "mean_absolute_difference_as_percent_of_the_mean_size": 16.7, "mean_absolute_difference_in_changes_between_members_as_percent_of_their_mean_size": 35.7}, "rev-vdW-DF2 against r²SCAN+rVV10": {"on_each_member's_sign": {"agree": 2, "disagree": 0}, "on_each_pair's_order": {"agree": 1, "disagree": 0}, "mean_difference": -0.015, "mean_absolute_difference_as_percent_of_the_mean_size": 23.3, "mean_absolute_difference_in_changes_between_members_as_percent_of_their_mean_size": 50.0}, "RPBE against r²SCAN+rVV10": {"on_each_member's_sign": {"agree": 1, "disagree": 0, "too_close_to_tell": 1}, "on_each_pair's_order": {"agree": 1, "disagree": 0}, "mean_difference": 0.0, "mean_absolute_difference_as_percent_of_the_mean_size": 33.3, "mean_absolute_difference_in_changes_between_members_as_percent_of_their_mean_size": 71.4}}}, {"quantity": "the segregation energy from a deep layer to a bare top site, whose covering atom goes to the gas as half a molecule, in eV", "methods_and_checks": ["Plane-wave PAW DFT on slabs in the DFT code, with no zero-point terms. The structures were relaxed with r²SCAN+rVV10, and any other method is a single point on those. This sort of step missed our check against measurements. Against 6 measured segregation enthalpies on Si(001) and Ge(001), r²SCAN+rVV10 was off by 0.29 eV on average (53% of their mean size), and too low in 4. On the same structures the error was 0.30 eV (53%) in HSE06-D3(BJ), 0.26 eV (47%) in rev-vdW-DF2, 0.28 eV (51%) in RPBE. Of 9 differences over 0.3 eV between those cases, r²SCAN+rVV10 had the right sign in 8, and was off by 0.39 eV (72%) on average. The references are all one laboratory's, from growth that may not have reached equilibrium, and no compound was checked. RPBE has no dispersion term, so can put a state that dispersion binds, as it does a large adsorbed molecule, far too high. The methods' agreement is therefore also counted without it. "], "members": [{"member": "Ge, in a cell of four dimers", "note": "The program warned of one of its states in HSE06-D3(BJ).", "r²SCAN+rVV10": 0.46, "HSE06-D3(BJ)": 0.37, "rev-vdW-DF2": 0.53, "RPBE": 0.2}, {"member": "Si", "note": "The program warned of one of its states in HSE06-D3(BJ).", "r²SCAN+rVV10": 0.85, "HSE06-D3(BJ)": 0.78, "rev-vdW-DF2": 0.74, "RPBE": 0.41}], "agreement": {"margin": 0.03, "all methods but RPBE": {"on_each_member's_sign": {"agree": 2, "disagree": 0}, "on_each_pair's_order": {"agree": 1, "disagree": 0}}, "all methods": {"on_each_member's_sign": {"agree": 2, "disagree": 0}, "on_each_pair's_order": {"agree": 1, "disagree": 0}}, "HSE06-D3(BJ) against r²SCAN+rVV10": {"on_each_member's_sign": {"agree": 2, "disagree": 0}, "on_each_pair's_order": {"agree": 1, "disagree": 0}, "mean_difference": -0.08, "mean_absolute_difference_as_percent_of_the_mean_size": 12.2, "mean_absolute_difference_in_changes_between_members_as_percent_of_their_mean_size": 5.1}, "rev-vdW-DF2 against r²SCAN+rVV10": {"on_each_member's_sign": {"agree": 2, "disagree": 0}, "on_each_pair's_order": {"agree": 1, "disagree": 0}, "mean_difference": -0.02, "mean_absolute_difference_as_percent_of_the_mean_size": 13.7, "mean_absolute_difference_in_changes_between_members_as_percent_of_their_mean_size": 46.2}, "RPBE against r²SCAN+rVV10": {"on_each_member's_sign": {"agree": 2, "disagree": 0}, "on_each_pair's_order": {"agree": 1, "disagree": 0}, "mean_difference": -0.35, "mean_absolute_difference_as_percent_of_the_mean_size": 53.4, "mean_absolute_difference_in_changes_between_members_as_percent_of_their_mean_size": 46.2}}}]}